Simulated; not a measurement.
{"formula": "Ta2NiRh5", "space_group": "Pbam", "property": "plasma frequency and Fermi velocity", "method": {"name": "r²SCAN", "program": "The DFT code and BoltzTraP2 26.3.1", "known_error": "In our tests on 28 metals, its plasma frequencies missed the measured ones by 13% in the median and were mostly too high, most of all in the magnets Fe and FeSn, at 1.7 and 2.6 times the measured."}, "notes": ["BoltzTraP2 interpolated the bands from 7560 irreducible k-points. The sums over the Fermi surface are at 300 K, without spin–orbit coupling. The plasma frequency is Drude's, unscreened. All electrons are taken to have one mean free path λ, which isn't calculated. Correlations that make electrons heavier are left out.", "These are the figures of the magnetic order that is given, and can change much with that order."], "caution": "The crystal's structure or ground state is in some doubt; see the notes after the results.", "values": {"plasma_frequency_eV": 3.92, "rms_fermi_velocity_1e5_m_per_s": 3.55, "resistivity_times_mean_free_path_1e-16_ohm_m2": 12.9, "lowest_plasma_frequency_eV": 3.84, "highest_plasma_frequency_eV": 4.02, "resistivity_times_mean_free_path_along_best_axis_1e-16_ohm_m2": 12.0, "resistivity_times_mean_free_path_along_worst_axis_1e-16_ohm_m2": 13.5, "spin_polarisation_of_current_percent": -4}, "structure": {"cell": {"a": 5.411, "b": 10.797, "c": 3.853}, "sites": [["Ta", "4g", 0.2454, 0.3758, 0], ["Ni", "2b", 0, 0, 0.5], ["Rh", "2d", 0, 0.5, 0.5], ["Rh", "4g", 0.2371, 0.1214, 0], ["Rh", "4h", 0.0127, 0.7515, 0.5]], "relaxed_in": "r²SCAN", "starting_structure": "a calculated one from the Alexandria database"}, "ground_state": {"method": "r²SCAN", "program": "dft", "energy_above_hull_meV_per_atom": 6, "magnetic_order": "ferromagnetic", "kind_of_order_is_decided_in_this_method": false}, "notes_on_the_results": {"notes": ["The plasma frequency is 4.02 eV along a, 3.89 along c and 3.84 along b, with a root mean square of 3.92.", "The resistivity times λ is 12.0 × 10⁻¹⁶ Ω m² along c, 13.5 along b and 13.5 along a, with a harmonic mean of 12.9.", "The mean plasma frequency is 2.71 eV for the majority spin and 2.82 eV for the minority spin, which add in squares. In these sums the two spins have 0.37 and 0.29 states per eV and atom, with root-mean-square velocities of 3.29 and 3.85 × 10⁵ m/s. With one relaxation time, the current's spin polarisation is 4%, in favour of the minority spin.", "The remaining notes are on the crystal's structure and ground state.", "The magnetic order is undecided, since the lowest states are too close to rank with confidence. DFT often gives a metal weak moments that the real one lacks, so this one's may not be real."]}, "run_times": {"this_property": ["r²SCAN single point with band energies, 45 runs (16 atoms, 440 k-points, spin-polarised): from 52 s (bands at 165 k-points) to 3.7 min (bands at 329 k-points) on 16 vCPUs, summing to 59 min.", "BoltzTraP2, band interpolation and Boltzmann transport, 5 runs (16 atoms): from 5 s (19 bands, 70 irreducible k-points) to 55 s (20 bands, 2,771 irreducible k-points) on 4 vCPUs (Intel Xeon), summing to 87 s.", "BoltzTraP2, band interpolation and Boltzmann transport (16 atoms, 20 bands, 7,560 irreducible k-points): 12 min on 32 vCPUs (AMD EPYC).", "Together these used 23 vCPU-hours."]}}